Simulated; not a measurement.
{"formula": "Sm3GaO6", "space_group": "Cmc2_1", "property": "Pockels effect", "method": {"name": "r²SCAN perturbation theory for χ⁽²⁾, the Raman tensors, the Born charges and the vibrations at Γ, in a clamped cell at 0 K and at low optical frequency", "program": "Our DFT code, with our own scripts for combining those by Veithen, Gonze and Ghosez's formula", "known_error": "In our tests on ten bulk crystals with gaps over 1.5 eV in r²SCAN, a main entry was typically 16% from the measured one and 0.6 to 1.3 times it, but three or four times off against films of AlN and GaN, and other entries were rougher."}, "notes": ["r is in Voigt's notation, with x, y and z along a, b and c. Symmetry gives the entries that aren't listed, and all change sign in the inverted crystal.", "Each largest value is over all polarisations of the light and directions of the field. The field's sense, which isn't given, is the one that makes r positive, and its parts' signs follow that.", "A field E changes the refractive index n by −n³rE/2.", "The tests that give the known error had no compound of Sm.", "The remaining notes are on the crystal's structure and ground state.", "Sm is calculated as trivalent, with its 4f electrons held in the core, so their moment and levels are left out. Its PAW file is pslibrary's, regenerated with an added f projector that was set by agreement with VASP.", "Sm's empty 4f level may really lie below the conduction band, and narrow the gap.", "The gap in r²SCAN is usually too narrow, unless a real 4f level lies inside it."], "structure": {"cell": {"a": 9.072, "b": 11.37, "c": 5.527}, "sites": [["Sm", "4a", 0, 0.1034, 0], ["Sm", "8b", 0.1928, 0.3942, 0.0454], ["Ga", "4a", 0, 0.3077, 0.5782], ["O", "4a", 0, 0.2845, 0.2488], ["O", "4a", 0, 0.4591, 0.7121], ["O", "8b", 0.1554, 0.2386, 0.7489], ["O", "8b", 0.1597, 0.0142, 0.2742]], "relaxed_in": "r²SCAN", "starting_structure": "a measured one from the Crystallography Open Database"}, "values": {"largest_r_pm_per_V": 1.98, "largest_n3r_pm_per_V": 16.1, "largest_n3r_over_the_permittivity_along_the_field_pm_per_V": 1.19, "of_the_largest_r": {"light_polarised": "along c", "field": "along c", "electrons_part_pm_per_V": 0.54, "ions_part_pm_per_V": 1.44, "clamped_permittivity_along_the_field": 13.6, "vibrations_that_give_most": [{"frequency_cm-1": 172, "part_pm_per_V": 1.01, "kinetic_energy": "54% on O, 27% on Ga and 19% on Sm"}, {"frequency_cm-1": 341, "part_pm_per_V": 0.6, "kinetic_energy": "87% on O"}, {"frequency_cm-1": 394, "part_pm_per_V": 0.42, "kinetic_energy": "84% on O and 16% on Ga"}]}, "r_pm_per_V": {"r33": 1.98, "r23": -1.2, "r51": -1.19, "r13": -1.05, "r42": -0.81}, "electrons_parts_pm_per_V": {"r33": 0.54, "r23": -0.28, "r51": -0.35, "r13": -0.36, "r42": -0.27}, "ions_parts_pm_per_V": {"r33": 1.44, "r23": -0.92, "r51": -0.84, "r13": -0.69, "r42": -0.54}, "refractive_indices_for_light_polarised": {"along a": 1.984, "along b": 1.978, "along c": 2.012}}, "ground_state": {"method": "r²SCAN", "program": "our DFT code", "energy_above_hull_meV_per_atom": 0, "magnetic_order_without_4f_moments": "none"}, "notes_on_the_results": {"notes": ["The electrons' response keeps r²SCAN's own gap, which is about 4.3 eV on its k-mesh, though a mesh can miss the band edges. The cell is clamped, as above its acoustic resonances, so the part that a piezoelectric strain adds is left out.", "The product n³r is largest for about the same light and field as r.", "The ratio of n³r to the clamped permittivity along the field is largest for about the same light and field as r."]}, "run_times": {"this_property": ["Our DFT code, r²SCAN DFPT Raman tensors and χ⁽²⁾ with their ground state (20 atoms, 3×3×3 k-mesh, 96-point k-mesh for the field's response in a reduced basis): 14 min on 16 vCPUs (AMD EPYC).", "Our DFT code, r²SCAN DFPT Γ-point phonons, permittivity and Born charges with their ground state (20 atoms, 36 k-points, 96-point k-mesh for the field's response in a reduced basis): 6.3 min on 16 vCPUs (AMD EPYC).", "Together these used 5.4 vCPU-hours."]}}